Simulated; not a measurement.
{"formula": "K2NaMnO4", "space_group": "Fddd", "property": "surface energy and band edges", "of": {"face": "(1 1 1)", "termination": "O, with K at 0.77 Å and MnO at 1.48 Å beneath it as cut"}, "method": {"name": "r²SCAN+U (U = 1.7 eV on Mn) on a slab, with HSE06 for the band edges that are marked so", "program": "dft", "known_error": "Magnets with a gap are untested, and on ten faces of other crystals ionisation energies were on average 0.8 eV too low in r²SCAN and 0.4 eV off in HSE06, and up to 1.7 and 1.1 too low. No slab in those tests had a U."}, "notes": ["The slab was started in the crystal's magnetic order, and no other was tried at the face.", "The band edges are the crystal's own, and leave out the face's states in the gap.", "The moments are sizes, for each element's outermost atoms, however deep those lie. Each is within a sphere whose radius is about 0.4 of its atom's shortest bond, so a change in that bond at the face changes the value by that alone.", "The cut isn't flat, but goes round some atoms.", "The cut breaks 25.2 K–O (2.62 to 3.08 Å) and 5.6 Na–O (2.33 to 2.66 Å) bonds per nm², for the two new faces together.", "The slab is bare and stoichiometric. A learned potential (PET-OMat) chose its cut and starting positions, from which r²SCAN+U relaxed it, with its middle held. A reconstruction may have been missed.", "The remaining notes are on the crystal's structure and ground state.", "In our tests on oxides, the gap in r²SCAN with a U missed measured ones by 0.5 eV on average, and was about as often too wide as too narrow.", "r²SCAN+U can choose the wrong magnetic order, or give one to a crystal that really has none."], "caution": "Some of these results are doubtful; see the notes after them.", "values": {"surface_energy_J_per_m2": 0.56, "ionisation_energy_eV": 4.84, "electron_affinity_eV": 2.43, "ionisation_energy_hse06_eV": 5.84, "electron_affinity_hse06_eV": 1.99, "gap_at_face_eV": 1.82, "filled_surface_states_above_valence_top_eV": 0.6, "tensile_surface_stress_averaged_over_directions_N_per_m": 0.0, "outer_atoms_move_out_from_slab_middle_A": {"O": -0.19}, "moment_within_spheres_of_topmost_atoms_μB": {"Mn": 1.54}, "their_moment_within_spheres_in_the_crystal_μB": {"Mn": 1.54}}, "structure": {"origin_choice": 2, "cell": {"a": 10.355, "b": 11.293, "c": 17.022}, "sites": [["K", "16e", 0.3052, 0.125, 0.125], ["K", "16g", 0.125, 0.125, 0.5148], ["Na", "16g", 0.125, 0.125, 0.283], ["Mn", "16f", 0.125, 0.3819, 0.125], ["O", "32h", 0.0066, 0.03, 0.3811], ["O", "32h", 0.1157, 0.2947, 0.2058]], "relaxed_in": "r²SCAN+U (U = 1.7 eV on Mn)", "starting_structure": "a calculated one from the Materials Project", "slab": {"atoms": 96, "thickness_A": 20.9, "surface_cell": {"a": 7.66, "b": 9.96, "gamma": 110.6}}}, "ground_state": {"method": "r²SCAN+U", "program": "dft", "energy_above_hull_meV_per_atom": 0, "magnetic_order": "antiferromagnetic", "kind_of_order_is_decided_in_this_method": false}, "notes_on_the_results": {"notes": ["In HSE06 the crystal and the slab may have their open shells in different states, so its band edges are less sure.", "The surface stress isn't converged with thickness: a thinner slab gives 0.4 N/m.", "In the slab's middle, the orbitals that have a U started from the crystal's own filling. Near its faces they went on from a thinner slab's, which had started from that too. The free atoms were slightly shaken. Some or all of the outer Mn ions ended in another filling than the crystal's. The outer ions' other fillings weren't searched, and one may lie lower.", "The remaining notes are on the crystal's structure and ground state.", "The magnetic order is undecided, since the lowest states are too close to rank with confidence.", "The gap depends on the order: in r²SCAN+U and on the same k-points, another state, with a net moment of 2.0 μB per formula unit, has a gap that is 0.32 eV narrower."]}, "run_times": {"this_property": ["The learned potential PET-OMat, first guess at the structure, which DFT may not use (32 atoms): 9 s on 4 vCPUs (AMD EPYC).", "The learned potential PET-OMat, screening and relaxations of candidate slabs, 5 runs: from 2.0 min (at most 96 atoms, 1 face) to 15 min (at most 200 atoms, 5 faces) on 16 vCPUs (AMD EPYC), summing to 38 min.", "r²SCAN+U relaxation in a fixed cell, 11 runs (spin-polarised): from 44 s (32 atoms, 3×3×3 k-mesh, 5 steps) to 6.6 min (160 atoms, 4 k-points, cell with vacuum, 6 steps) on 16 vCPUs, summing to 33 min.", "r²SCAN+U single point, 15 runs (spin-polarised): from 13 s (32 atoms, 3×3×3 k-mesh) to 4.4 min (160 atoms, 6 k-points, cell with vacuum) on 16 vCPUs (AMD EPYC), summing to 24 min.", "r²SCAN+U single point with band energies, 5 runs (spin-polarised): from 19 s (32 atoms, 16 k-points, bands at 1 k-point) to 15 min (160 atoms, 6 k-points, bands at 14 k-points, cell with vacuum) on 16 vCPUs, summing to 34 min.", "HSE06 single point (32 atoms, 16 k-points, spin-polarised): 94 s on 16 vCPUs (Intel Xeon).", "HSE06 single point, out of memory, 2 runs (96 atoms, 4 k-points, spin-polarised, cell with vacuum): 14 to 15 s each on 16 vCPUs (AMD EPYC).", "HSE06 single point, unfinished (64 atoms, 4 k-points, spin-polarised, cell with vacuum): 10 h on 16 vCPUs (AMD EPYC).", "HSE06 single point (64 atoms, 4 k-points, spin-polarised, cell with vacuum): 96 min on 32 vCPUs (Intel Xeon).", "Together these used 246 vCPU-hours.", "These runs were for 4 cuts of its faces together."]}}